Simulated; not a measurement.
{"formula": "Ba2Pd4Bi3As", "space_group": "P-4m2", "property": "band gap", "method": {"name": "HSE06, without phonons or spin–orbit coupling", "program": "dft", "known_error": "In our tests HSE06 closed several narrow gaps, of up to 0.3 eV, and an optical one of 0.75 eV. A zero can also be false where the real crystal has a lower symmetry."}, "structure": {"cell": {"a": 4.822, "c": 10.684}, "sites": [["Ba", "2g", 0, 0.5, 0.253], ["Pd", "1a", 0, 0, 0], ["Pd", "1b", 0.5, 0.5, 0], ["Pd", "2g", 0, 0.5, 0.612], ["Bi", "1c", 0.5, 0.5, 0.5], ["Bi", "2g", 0, 0.5, 0.8727], ["As", "1d", 0, 0, 0.5]], "relaxed_in": "r²SCAN+rVV10", "starting_structure": "a calculated one from the Alexandria database"}, "values": {"band_gap_eV": 0.0, "band_gap_with_spin_orbit_eV": null}, "ground_state": {"method": "r²SCAN+rVV10", "program": "dft", "energy_above_hull_meV_per_atom": 36, "band_gap_eV": 0.0, "band_gap_with_spin_orbit_eV": 0.0, "magnetic_order": "none"}, "notes_on_the_results": {"notes": ["HSE06 with spin–orbit coupling wasn't run, since so plain a metal would have no gap with it either."]}, "run_times": {"this_property": ["HSE06 single point with band energies (10 atoms, 64 k-points, bands at 3 k-points): 42 s on 16 vCPUs (AMD EPYC)."]}}